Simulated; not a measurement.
{"formula": "Mo2BC", "space_group": "Cmcm", "property": "relaxed structure and ground state", "method": {"name": "MS2", "program": "VASP 6.6.1", "in_general": "The crystal is relaxed with density functional theory in VASP, a plane-wave PAW code, using MS2, a meta-GGA functional, with spin. DFT starts from a learned potential's guess (PET-MAD or PET-OMat) where that lies near the starting structure, and from the starting structure too where the guess goes far. A few collinear magnetic orders are tried wherever a moment survives, and the relaxation keeps the starting symmetry unless such an order lowers it. All this is at 0 K, for perfectly ordered crystals, without zero-point energy, spin–orbit coupling, a Hubbard U or long-range dispersion forces. VASP gives the energies, forces and stresses, and our own optimiser moves the atoms and the cell, with the stress corrected for the finite cutoff. In our tests, runs on one structure settled in states up to 0.17 eV per atom apart, and volumes were up to 8% too small."}, "structure": {"cell": {"a": 3.088, "b": 17.406, "c": 3.051}, "sites": [["Mo", "4c", 0, 0.0724, 0.25], ["Mo", "4c", 0, 0.3157, 0.25], ["B", "4c", 0, 0.4724, 0.25], ["C", "4c", 0, 0.1919, 0.25]], "relaxed_in": "MS2", "starting_structure": "a calculated one from the Materials Project", "before_relaxation": {"space_group": "Cmcm", "cell": {"a": 3.115, "b": 17.541, "c": 3.077}, "sites": [["Mo", "4c", 0, 0.0719, 0.25], ["Mo", "4c", 0, 0.3145, 0.25], ["B", "4c", 0, 0.4721, 0.25], ["C", "4c", 0, 0.1912, 0.25]]}}, "values": {"volume_Å3_per_atom": 10.25, "density_g_per_cm3": 8.7, "formation_energy_eV_per_atom": -0.193, "band_gap_eV": 0.0, "magnetic_order": "none"}, "notes_on_the_results": {"notes": ["Relaxed Mo₂BC: space group Cmcm, 8 atoms in the primitive cell, 10.25 Å³ per atom, 8.70 g/cm³", "Neighbours: Mo1 has 1 C at 2.08 Å, 6 B (4 at 2.31 and 2 at 2.33 Å) and 10 Mo at 2.92 to 3.09 Å. Mo2 has 5 C (1 at 2.15 and 4 at 2.17 Å), 1 B at 2.73 Å and 12 Mo at 2.92 to 3.15 Å [MoC₅B octahedron, uneven bonds, angles 87 to 93°]. B has 2 B at 1.80 Å (116° apart) and 7 Mo (4 at 2.31, 2 at 2.33 and 1 at 2.73 Å). C has 6 Mo (1 at 2.08, 1 at 2.15 and 4 at 2.17 Å).", "Formation energy: −0.193 eV per atom, from bcc Mo (space group Im-3m), α-rhombohedral B (space group R-3m) and graphite (space group P6_3/mmc).", "Magnetism: no moments. No lower state came from starting with parallel spins.", "Band gap (MS2): none, so it is a metal. The density of states at the Fermi level, averaged over about 0.1 eV, is 0.41 per eV per atom."]}, "run_times": {"this_calculation": ["VASP, MS2 single point, 4 runs (8 atoms): from 98 s (60 k-points, spin-polarised, light settings) to 3.5 min (640 k-points) on 4 vCPUs, summing to 9.9 min.", "The learned potential PET-OMat, finite-difference Hessian to precondition DFT's relaxation, 2 runs (8 atoms): 8 to 9 s each on 4 vCPUs.", "VASP, MS2 relaxation, 2 runs (8 atoms): 4.2 min (240 k-points, 5 steps) and 5.0 min (640 k-points, 3 steps) on 16 vCPUs (AMD EPYC).", "VASP, MS2 single point with band energies (8 atoms, 640 k-points, bands at 264 k-points): 5.5 min on 16 vCPUs (AMD EPYC).", "Together these used 4.6 vCPU-hours."]}}